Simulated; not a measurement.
{"formula": "AgCrF7", "space_group": "Pnma", "property": "relaxed structure and formation energy", "method": {"name": "r²SCAN", "program": "dft", "known_error": "On oxides and halides in our tests, it missed measured formation enthalpies by 0.07 eV per atom and volumes by 1% on average. Its competing phases and elements may have used any of our builds. Put on one zero, their energies agreed within 0.13 meV per atom in nine of ten, but about one magnetic run in fifty ended in another state."}, "notes": ["A learned potential took the relaxation's first steps, and DFT finished it. No distortion of lower symmetry was looked for, except any that an order of spins or orbitals brings, so the crystal may be unstable against one.", "The hull is built from a list of measured and predicted phases of these elements, in the same method. Most of those were relaxed by a learned potential and then loosely by DFT, which in a few left the potential's cell as it was.", "In our tests the cohesive energies of 22 transition metals missed by 0.4 eV per atom on average, and a compound carries its elements' errors in proportion.", "A label such as F1 counts that element's sites, in the structure's order.", "The formation energy is relative to fcc Ag, antiferromagnetic bcc Cr and F₂ molecules.", "Our list of phases has no other structure of this formula, so none was compared.", "r²SCAN can choose the wrong magnetic order, or give one to a crystal that really has none."], "caution": "Some of these results are doubtful; see the notes after them.", "values": {"formation_energy_eV_per_atom": -2.045, "energy_above_hull_meV_per_atom": 10, "cohesive_energy_eV_per_atom": 3.44, "band_gap_eV": 0.66, "gap_is_direct": false, "least_direct_gap_eV": 0.68, "density_g_per_cm3": 3.71, "volume_Å3_per_atom": 14.57, "magnetic_order": "antiferromagnetic", "kind_of_order_is_decided_in_this_method": true, "net_moment_μB_per_formula_unit": 0.0, "dimensions_of_bonding": 3, "is_polar": false, "nearest_neighbours_Å": {"Cr–F": 1.7, "Ag–F": 2.02}, "neighbours": {"Ag": "7 F (2 at 2.02 to 2.03 and 5 at 2.28 to 2.51 Å, the nearest two 175° apart) [AgF₇ pentagonal bipyramid]", "Cr": "6 F at 1.70 to 1.80 Å [CrF₆ octahedron]", "F1": "1 Cr at 1.70 Å", "F2": "2 Ag at 2.02 and 2.03 Å (144° apart)", "F3, F4 and F5": "1 Cr at 1.76 to 1.80 Å and 1 Ag at 2.28 to 2.51 Å (Cr–F–Ag 106 to 145°)"}, "shortest_distances_of_other_pairs_Å": {"Ag–Cr": 3.39, "Ag–Ag": 3.85}, "lowest_mixture_of_other_formulas": [{"formula": "CrF5", "space_group": "Pbcm", "share_of_atoms": 0.444, "formation_energy_eV_per_atom": -2.413, "structure_is_from": "the Materials Project"}, {"formula": "AgCrF6", "space_group": "P-1", "share_of_atoms": 0.296, "formation_energy_eV_per_atom": -2.221, "structure_is_by_analogy": true}, {"formula": "Ag2F5", "space_group": "P-1", "share_of_atoms": 0.259, "formation_energy_eV_per_atom": -1.251, "structure_is_from": "the Materials Project"}], "energy_above_that_mixture_meV_per_atom": 10}, "structure": {"cell": {"a": 7.7, "b": 6.898, "c": 9.876}, "sites": [["Ag", "4c", 0.1489, 0.25, 0.2419], ["Cr", "4c", 0.3062, 0.25, 0.5624], ["F", "4c", 0.1066, 0.25, 0.6357], ["F", "4c", 0.4019, 0.25, 0.1865], ["F", "4c", 0.5144, 0.25, 0.4898], ["F", "8d", 0.1199, 0.5667, 0.1784], ["F", "8d", 0.2418, 0.0711, 0.4425]], "relaxed_in": "r²SCAN", "before_relaxation": {"source": "a guess, made by putting other elements into another crystal's structure, and relaxing or resizing it with learned potentials", "space_group": "Pnma", "cell": {"a": 7.947, "b": 6.81, "c": 10.175}, "sites": [["Ag", "4c", 0.1658, 0.25, 0.2453], ["Cr", "4c", 0.2926, 0.25, 0.5636], ["F", "4c", 0.0964, 0.25, 0.6351], ["F", "4c", 0.4166, 0.25, 0.221], ["F", "4c", 0.4957, 0.25, 0.4976], ["F", "8d", 0.1415, 0.5625, 0.1804], ["F", "8d", 0.2291, 0.0695, 0.4455]]}}, "notes_on_the_results": {"notes": ["Through its 7 F, Ag shares an edge with 1 Cr, and corners with 2 Ag and 3 Cr. Through its 6 F, Cr shares an edge with 1 Ag, and corners with 3 Ag.", "The relaxed crystal is itself among the listed phases, one built by analogy with a form of AgAsF₇.", "The band gap is indirect, from a point near k = (0.5, 0.29, 0.04) to the zone-boundary point k = (0.5, 0, 0). At their nearest, the two edges' k-points lie 0.27 Å⁻¹ apart. The least direct gap lies at a point near k = (0.5, 0.17, 0). Here k is in the reciprocal axes of the conventional cell.", "Without a U, the gap in r²SCAN of a compound with moments on an open d shell can be several times too narrow."]}, "run_times": {"relaxation_and_ground_state": ["The learned potential PET-OMat, first guess at the structure, which DFT may not use (36 atoms): 10 s on 4 vCPUs (Intel Xeon).", "r²SCAN single point, 52 runs: from 12 s (36 atoms, 72 k-points, light settings) to 86 s (36 atoms, 72 k-points, spin-polarised) on 16 vCPUs (AMD EPYC), summing to 32 min.", "r²SCAN relaxation, 6 runs (36 atoms, spin-polarised): from 38 s (72 k-points, 2 steps) to 2.0 min (36 k-points, 9 steps) on 16 vCPUs (AMD EPYC), summing to 7.6 min.", "r²SCAN single point, 23 runs (36 atoms, 72 k-points, spin-polarised, light settings): 56 s to 3.5 min each on 16 vCPUs (AMD EPYC), summing to 45 min.", "r²SCAN single point with band energies, 3 runs (36 atoms, 72 k-points, spin-polarised): from 55 s (bands at 10 k-points) to 1.7 min (bands at 74 k-points) on 16 vCPUs (AMD EPYC), summing to 3.9 min.", "Together these used 24 vCPU-hours."]}}